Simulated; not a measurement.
{"formula": "BaSnO3", "space_group": "Pm-3m", "property": "the band gap in LAK, TASK, mTASK or HLE17, semilocal stand-ins for a hybrid", "method": {"name": "a meta-GGA made for gaps, starting from the crystal as relaxed in r²SCAN", "program": "VASP 6.6.1", "settings": {"functional": "HLE17"}, "run_in": "HLE17", "in_general": "Each meta-GGA is self-consistent on the ground state's structure and magnetic order, without spin–orbit coupling. In our tests against measured gaps, mean errors for s–p semiconductors and wide-gap insulators were: TASK +0.1 and −0.5 eV, mTASK +0.4 and +0.5, LAK −0.2 and −2.4, HLE17 −0.3 and −1.7, and r²SCAN −0.6 and −2.5. All were low for oxides with empty d shells, and TASK averaged −0.7 in oxides and fluorides. VASP gives the levels, and our own scripts find the band edges. Any check in GPAW calls Libxc through a wrapper of our own for LAK and HLE17, and makes some of its PAW files afresh.", "caveats": ["HLE17's authors scaled its exchange and correlation empirically, partly to match semiconductors' measured band gaps, and this crystal may have been among those used."]}, "values": {"band_gap_in_HLE17_in_eV": 1.1, "excess_of_the_least_direct_gap_over_the_band_gap_in_HLE17_in_eV": 0.46}, "structure": {"cell": {"a": 4.131}, "sites": [["Ba", "1a", 0, 0, 0], ["Sn", "1b", 0.5, 0.5, 0.5], ["O", "3c", 0, 0.5, 0.5]], "relaxed_in": "r²SCAN", "starting_structure": "a measured one from the Crystallography Open Database"}, "notes_on_the_results": {"notes": ["Band gap in HLE17, by VASP, on the structure that r²SCAN gave: 1.10 eV, indirect, from R to Γ. The least direct gap is 1.56 eV, at Γ.", "Band gap in r²SCAN itself, by our DFT code in the ground state: 1.56 eV, indirect, from R to Γ."]}, "run_times": {"this_calculation": ["VASP, HLE17 ground state and band-edge search (5 atoms, 128 k-points): 37 s on 16 vCPUs (AMD EPYC)."]}}